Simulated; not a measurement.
{"series": "Guests put into the same voids of amorphous W₄N, in which only the guest changes", "guest": "K", "host": "amorphous W₄N", "what": "One extra K atom, put in turn into each cell's roomiest void and the roomiest that lies 4.5 Å or more from that, and the lowest way that was found out of the place in which it comes to rest. That can be the site of a host atom, which it has pushed away. These are single hops, often uphill or with neighbours moving too, and not a path across the film.", "method": "Plane-wave PAW DFT in our DFT code, in neutral cells at the host's own lattice, with a Gaussian smearing of 0.1 eV and no vibrational terms. r²SCAN relaxed the atoms to about 0.025 eV/Å, and ran climbing-image elastic bands to 0.06, at the one k-point (¼, ¼, ¼) and without the program's default test that a top has only one unstable direction. Its energies are single points with a search for lower electronic states, on a shifted 2×2×2 mesh, with a smooth cutoff centred on 510 eV, and are extrapolated to no smearing. PBEsol and RPBE have the same structures, scaled to the host's volume in that functional, with no relaxation or search of their own, so a very low barrier can come out negative. They start from r²SCAN's state, or for a foreign guest from V to Ni afresh, with a moment on it.", "search": "The learned potential PET-MAD-S 1.6 let the guest fall, up to six times, to any lower state that it found within 2 Å or behind a barrier under 0.3 eV. It then pulled it in up to 16 directions until it rested in a well 2 Å or more away, and relaxed up to six of those paths. r²SCAN ran up to four of the lowest. From r²SCAN's start, another learned potential then made bands to up to 32 points around the guest, and r²SCAN ran up to three of the lowest. Where r²SCAN met a lower start, both searches proposed again from there, for up to six rounds in all. r²SCAN's lowest band from the last start that moves the guest 1.8 Å or more is given, with any that ends in a well preferred.", "definitions": "The solution energy is the cell's with the guest, less the host's and that of an atom of the guest's element. Where the host relaxed to a lower state once the guest was taken out, that state is the reference (host_settled_by_eV). The barrier is the path's top over its start, and the top over the element is the sum of those two. Any settling of the glass along the path counts in its top and end. An element's reference is its crystal, relaxed in each functional: body-centred cubic K. A rate is (kT/h) exp(−barrier/kT), with that prefactor assumed, for a guest that is already at the start. It ignores the hop back, and so is no rate of diffusion. Neighbours lie within 0.45 Å of the sum of the two covalent radii. Charges and volumes are Bader's, and are null where the program warned of unstable basins at or beside the guest, and for Be, whose charges proved erratic. Moments are Hirshfeld's, and in a host that is otherwise no magnet a small one on the cell alone may be an artefact. atoms_near lists those within 3.6 Å of the guest, by their x, y and z from it in Å. band is at the one k-point, and gives each image's distance of the guest from its start in Å, and its energy in eV. Of the other bands, an unfinished one was usually stopped as too high, so its top is no saddle, and one to no well ends under 0.05 eV below its top. band's_warnings are the program's own codes. estimated_change_at_a_relaxed_volume_eV comes from the pressures and the bulk modulus, and isn't included in any value.", "lab_check": "This missed its check. It rests on three loose measurements of Cu's activation energy, with a mark of 25% on average. The last probably includes the energy of solution, and our mean top over the element is 58% under it. We found no value that we could use for amorphous Ta–N, Ta–Si–N, Ti–Si–N, W–N or a carbide. In 32 scored cases in metallic glasses the same barrier was on average 53% off, and too low in all. So these single hops' barriers and rates shouldn't be taken for those of long-range diffusion. No solution energy was checked.", "known_errors": "Sites differ, so in nitrides and carbides a case's mean solution energy has a standard error of about 0.24 eV (34% of its typical size), and its mean barrier one of 0.23 eV (18%). In other hosts those are 0.16 eV (26%) and 0.18 eV (16%). A missed path leaves a barrier too high, and a missed site leaves a solution energy too high and usually its barrier too low. A settling of the glass that no run exposed counts as binding, and leaves a solution energy too low. The later rounds of the search lowered the first round's top by over 0.1 eV in 161 of 791 voids. In 5% of hops the motion across the top is chiefly the host's, so the barrier of the guest's own step may differ. In 15 cases, a search twice as hard from another seed moved 90 solution energies by a mean of 0.24 eV (31% of their mean size): 22 down and 14 up by over 0.1 eV, and at worst by 2.0. It moved 88 barriers by a mean of 0.29 eV (22% of their mean size): 22 down and 24 up by over 0.1 eV, and at worst by 2.5. It moved those 15 cases' mean barriers by a mean of 0.16 eV (12% of their mean size). Going from the one k-point to the mesh moved 1309 barriers of voids and vacancies by a mean of 0.05 eV (5% of their mean size), and a 3×3×3 mesh then moved 16 voids' barriers by a mean of 0.02 eV (1% of their mean size). VASP's r²SCAN, on the same structures, differed from 23 barriers by a mean of 0.005 eV (0.5% of their mean size). The test of a top's order left 13 voids' barriers unchanged, 12 of them in metallic glasses. Three more, in trial cells of nitrides, gave no comparison, as the repeat found a lower start. No larger cell was tried.", "the_host": {"cells": "3 periodic cells with no surface, chosen from four or five for a low energy and no strong Bragg peak, though so small a cell can be partly ordered or demixed. Learned potentials quenched them from the melt (NEP89, under 1 GPa, at about 200 and 600 K/ps; PET-MAD-S 1.6 at about 1000 K/ps), with springs to keep hot anions from pairing. The learned PET-MAD-S 1.6 annealed each briefly and kept whichever of 550 or more local disturbances, swaps of unlike atoms among them, lowered it, and r²SCAN relaxed it to about zero stress. Such a glass can still settle further, and a deposited film can be more porous, less pure or crystalline.", "atoms_in_a_cell": {"N": 20, "W": 80}, "in_r²SCAN_without_spin": {"density_g_cm3": 17.42, "one_cell's_rough_bulk_modulus_GPa": 300, "states_at_the_Fermi_level_per_eV_and_atom": 0.53, "mean_Bader_charges_e": {"N": -1.56, "W": 0.39}}}, "over_the_voids": {"solution_energy_eV": {"count": 6, "mean": {"r²SCAN": 4.26, "PBEsol": 4.29, "RPBE": 4.47}, "r²SCAN's_range": [6.02], "r²SCAN's_standard_error": 0.7, "methods'_agreement_beyond_0.05_eV": {"on_each_member's_sign": {"agree": 6, "disagree": 0}, "on_each_pair's_order": {"agree": 15, "disagree": 0}}}, "barrier_eV": {"count": 6, "mean": {"r²SCAN": 3.41, "PBEsol": 3.34, "RPBE": 3.18}, "r²SCAN's_range": [1.21, 6.18], "r²SCAN's_standard_error": 0.74, "methods'_agreement_beyond_0.05_eV": {"on_each_member's_sign": {"agree": 6, "disagree": 0}, "on_each_pair's_order": {"agree": 15, "disagree": 0}}}, "top_over_the_element_eV": {"count": 6, "mean": {"r²SCAN": 7.67, "PBEsol": 7.63, "RPBE": 7.65}, "r²SCAN's_range": [9.14], "r²SCAN's_standard_error": 0.63, "methods'_agreement_beyond_0.05_eV": {"on_each_member's_sign": {"agree": 6, "disagree": 0}, "on_each_pair's_order": {"agree": 13, "disagree": 1, "too_close_to_tell": 1}}}}, "voids": [{"cell": 1, "solution_energy_eV": {"r²SCAN": 5.59, "PBEsol": 5.53, "RPBE": 5.6}, "barrier_eV": {"r²SCAN": 1.21, "PBEsol": 1.16, "RPBE": 1.17}, "top_over_the_element_eV": {"r²SCAN": 6.8, "PBEsol": 6.69, "RPBE": 6.77}, "end_over_start_eV": {"r²SCAN": 0.57, "PBEsol": 0.3, "RPBE": 0.59}, "log10_of_the_hop's_rate_per_s": {"100 °C": {"r²SCAN": -3.4, "PBEsol": -2.7, "RPBE": -2.9, "spread": 0.7}, "400 °C": {"r²SCAN": 4.1, "PBEsol": 4.5, "RPBE": 4.4, "spread": 0.4}}, "in_r²SCAN": {"start's_distance_from_the_void_Å": 1.0, "at_the_start": {"neighbours": {"N": {"count": 3, "shortest_Å": 2.44, "mean_Å": 2.55}, "W": {"count": 15, "shortest_Å": 2.67, "mean_Å": 3.24}}, "charge_e": 0.53, "volume_Å³": 12.4, "moment_μB": 0.0}, "host_atoms_displaced_over_1_Å_at_the_start": {"N": 4, "W": 5}, "rise_in_the_cell's_pressure_on_insertion_GPa": 4.7, "estimated_change_at_a_relaxed_volume_eV": {"solution_energy": -0.34, "barrier": -0.02}, "at_the_top": {"neighbours": {"N": {"count": 4, "shortest_Å": 2.4, "mean_Å": 2.64}, "W": {"count": 16, "shortest_Å": 2.55, "mean_Å": 3.32}}, "charge_e": 0.56, "volume_Å³": 12.6, "moment_μB": 0.0, "atoms_near": "N -0.72 -1.54 -1.69; N -0.07 -1.31 2.10; N 1.02 1.86 1.37; W -1.84 0.21 -1.76; W -0.54 0.83 2.52; W 0.92 -1.16 -2.59; W 2.80 0.96 0.67; W 2.72 -1.19 -0.78; W 1.97 -1.37 2.00; N -2.38 -2.05 0.21; W 0.87 2.96 -0.73; W -2.13 -1.42 2.05; W -2.89 1.17 1.18; W 0.71 -3.29 -0.53; W -0.84 3.12 1.20; W 2.34 1.25 -2.33; W -0.25 1.66 -3.15"}, "moving_most_across_the_top": "N, 2.4 Å from the guest", "at_the_end": {"neighbours": {"N": {"count": 3, "shortest_Å": 2.49, "mean_Å": 2.69}, "W": {"count": 14, "shortest_Å": 2.57, "mean_Å": 3.22}}, "charge_e": 0.48, "volume_Å³": 12.8, "moment_μB": 0.0}, "jump_Å": 2.56, "neighbours_left_behind": 8, "other_atoms_that_moved_over_1_Å": ["N 2.1", "N 1.8", "W 1.3", "N 1.3", "W 1.1"], "band": [[0.0, 0.0], [0.2, 0.58], [0.6, 1.29], [0.9, 0.6], [1.1, 0.12], [1.5, 0.43], [1.9, 0.89], [2.1, 0.95], [2.4, 0.96], [2.5, 0.87], [2.6, 0.73]], "band's_warnings": ["neb_end_point"], "moved_with_spin": false, "rise_in_the_cell's_pressure_from_start_to_top_GPa": 0.11}}, {"cell": 1, "took_the_site_of_a_host_atom": "W", "solution_energy_eV": {"r²SCAN": 5.4, "PBEsol": 5.27, "RPBE": 5.4}, "barrier_eV": {"r²SCAN": 2.44, "PBEsol": 2.47, "RPBE": 2.08}, "top_over_the_element_eV": {"r²SCAN": 7.84, "PBEsol": 7.75, "RPBE": 7.48}, "end_over_start_eV": {"r²SCAN": -1.29, "PBEsol": -1.08, "RPBE": -1.22}, "log10_of_the_hop's_rate_per_s": {"100 °C": {"r²SCAN": -20.1, "PBEsol": -20.5, "RPBE": -15.2, "spread": 5.3}, "400 °C": {"r²SCAN": -5.2, "PBEsol": -5.4, "RPBE": -2.4, "spread": 3.0}}, "in_r²SCAN": {"start's_distance_from_the_void_Å": 1.9, "at_the_start": {"neighbours": {"N": {"count": 3, "shortest_Å": 2.42, "mean_Å": 2.77}, "W": {"count": 15, "shortest_Å": 2.85, "mean_Å": 3.27}}, "charge_e": 0.55, "volume_Å³": 13.3, "moment_μB": 0.0, "atoms_near": "N -0.48 2.30 -0.59; W 1.22 -2.54 0.39; N 0.03 -1.57 -2.43; W -2.03 0.22 2.13; N 2.23 1.84 0.75; W 0.35 1.79 -2.39; W 2.84 -0.17 0.99; W 2.48 -0.38 -1.70; W -1.72 -0.48 -2.47; W 0.79 -0.87 2.84; W -2.46 1.61 -1.04; W -1.15 2.68 1.32; W -0.95 -2.91 -1.19; W -1.61 -2.59 1.53; W -3.38 -1.06 -0.05"}, "host_atoms_displaced_over_1_Å_at_the_start": {"N": 1, "W": 3}, "rise_in_the_cell's_pressure_on_insertion_GPa": 5.36, "estimated_change_at_a_relaxed_volume_eV": {"solution_energy": -0.44, "barrier": -0.48}, "at_the_top": {"neighbours": {"N": {"count": 2, "shortest_Å": 2.58, "mean_Å": 2.81}, "W": {"count": 15, "shortest_Å": 2.6, "mean_Å": 3.38}}, "charge_e": 0.55, "volume_Å³": 14.4, "moment_μB": 0.0}, "moving_most_across_the_top": "W, 2.6 Å from the guest", "at_the_end": {"neighbours": {"N": {"count": 5, "shortest_Å": 2.46, "mean_Å": 2.69}, "W": {"count": 13, "shortest_Å": 2.8, "mean_Å": 3.24}}, "charge_e": 0.57, "volume_Å³": 13.0, "moment_μB": 0.0}, "jump_Å": 3.15, "neighbours_left_behind": 12, "other_atoms_that_moved_over_1_Å": ["W 2.8"], "band": [[0.0, 0.0], [0.1, 0.04], [0.2, 0.88], [0.2, 1.69], [0.3, 2.52], [0.8, 2.46], [1.5, 2.31], [2.4, 2.07], [2.8, 1.53], [3.0, -0.35], [3.1, -1.14]], "band's_warnings": ["neb_end_point"], "moved_with_spin": false, "rise_in_the_cell's_pressure_from_start_to_top_GPa": 2.42}}, {"cell": 2, "took_the_site_of_a_host_atom": "W", "solution_energy_eV": {"r²SCAN": 6.02, "PBEsol": 5.83, "RPBE": 6.11}, "barrier_eV": {"r²SCAN": 2.5, "PBEsol": 2.6, "RPBE": 2.39}, "top_over_the_element_eV": {"r²SCAN": 8.51, "PBEsol": 8.43, "RPBE": 8.5}, "end_over_start_eV": {"r²SCAN": -0.68, "PBEsol": -0.71, "RPBE": -0.67}, "log10_of_the_hop's_rate_per_s": {"100 °C": {"r²SCAN": -20.8, "PBEsol": -22.2, "RPBE": -19.4, "spread": 2.8}, "400 °C": {"r²SCAN": -5.5, "PBEsol": -6.3, "RPBE": -4.7, "spread": 1.6}}, "in_r²SCAN": {"start's_distance_from_the_void_Å": 1.8, "at_the_start": {"neighbours": {"N": {"count": 3, "shortest_Å": 2.55, "mean_Å": 2.64}, "W": {"count": 15, "shortest_Å": 2.64, "mean_Å": 3.29}}, "charge_e": 0.55, "volume_Å³": 13.1, "moment_μB": 0.0, "atoms_near": "N -2.25 -0.41 1.12; N 0.18 2.34 1.09; W 1.07 -1.93 1.45; W -1.82 1.52 1.36; N 2.04 -0.04 1.89; W -0.68 -0.29 -2.85; W 1.57 2.52 -0.52; W -2.92 -0.19 -0.89; W 1.59 -1.96 -1.74; W 3.08 0.19 0.04; W 0.49 0.41 3.36; W -1.25 -2.84 -1.59; W 2.25 0.48 -2.63; W -1.61 -1.32 2.94"}, "host_atoms_displaced_over_1_Å_at_the_start": {"N": 2, "W": 2}, "rise_in_the_cell's_pressure_on_insertion_GPa": 5.53, "estimated_change_at_a_relaxed_volume_eV": {"solution_energy": -0.47, "barrier": -0.25}, "at_the_top": {"neighbours": {"N": {"count": 4, "shortest_Å": 2.38, "mean_Å": 2.71}, "W": {"count": 16, "shortest_Å": 2.64, "mean_Å": 3.46}}, "charge_e": 0.61, "volume_Å³": 14.0, "moment_μB": 0.0}, "moving_most_across_the_top": "W, 3.1 Å from the guest", "at_the_end": {"neighbours": {"N": {"count": 4, "shortest_Å": 2.43, "mean_Å": 2.55}, "W": {"count": 15, "shortest_Å": 2.74, "mean_Å": 3.33}}, "charge_e": 0.58, "volume_Å³": 12.9, "moment_μB": 0.0}, "jump_Å": 2.52, "neighbours_left_behind": 9, "other_atoms_that_moved_over_1_Å": ["W 3.4", "N 1.0"], "band": [[0.0, 0.0], [0.2, 0.68], [0.3, 1.66], [1.7, 2.35], [2.0, 2.57], [2.1, 2.64], [2.4, 2.17], [2.7, 1.97], [2.8, 0.68], [2.5, 0.18], [2.5, -0.57]], "other_bands'_tops_eV": ["3.42", "3.55 (unfinished)"], "moved_with_spin": false, "rise_in_the_cell's_pressure_from_start_to_top_GPa": 1.34}}, {"cell": 2, "solution_energy_eV": {"r²SCAN": 3.96, "PBEsol": 4.43, "RPBE": 4.01}, "barrier_eV": {"r²SCAN": 4.8, "PBEsol": 4.68, "RPBE": 4.44}, "top_over_the_element_eV": {"r²SCAN": 8.76, "PBEsol": 9.11, "RPBE": 8.45}, "end_over_start_eV": {"r²SCAN": 4.51, "PBEsol": 4.39, "RPBE": 4.23}, "log10_of_the_hop's_rate_per_s": {"100 °C": {"r²SCAN": -51.9, "PBEsol": -50.3, "RPBE": -47.0, "spread": 4.9}, "400 °C": {"r²SCAN": -22.8, "PBEsol": -21.9, "RPBE": -20.1, "spread": 2.7}}, "in_r²SCAN": {"start's_distance_from_the_void_Å": 1.2, "at_the_start": {"neighbours": {"N": {"count": 6, "shortest_Å": 2.37, "mean_Å": 2.55}, "W": {"count": 15, "shortest_Å": 2.74, "mean_Å": 3.39}}, "charge_e": 0.66, "volume_Å³": 12.8, "moment_μB": 0.0}, "host_atoms_displaced_over_1_Å_at_the_start": {"N": 1, "W": 3}, "rise_in_the_cell's_pressure_on_insertion_GPa": 7.62, "estimated_change_at_a_relaxed_volume_eV": {"solution_energy": -0.89, "barrier": -0.41}, "at_the_top": {"neighbours": {"N": {"count": 3, "shortest_Å": 2.28, "mean_Å": 2.32}, "W": {"count": 14, "shortest_Å": 2.46, "mean_Å": 3.33}}, "charge_e": 0.53, "volume_Å³": 12.5, "moment_μB": 0.0}, "moving_most_across_the_top": "the guest", "at_the_end": {"neighbours": {"N": {"count": 4, "shortest_Å": 2.41, "mean_Å": 2.54}, "W": {"count": 11, "shortest_Å": 2.55, "mean_Å": 3.04}}, "charge_e": 0.49, "volume_Å³": 12.0, "moment_μB": 0.0}, "jump_Å": 2.75, "neighbours_left_behind": 14, "other_atoms_that_moved_over_1_Å": [], "band": [[0.0, 0.0], [0.2, 0.33], [0.7, 1.88], [1.4, 4.19], [2.0, 4.7], [2.5, 4.54], [2.8, 4.42]], "other_bands'_tops_eV": ["4.71", "5.75"], "moved_with_spin": false, "rise_in_the_cell's_pressure_from_start_to_top_GPa": 1.62}}, {"cell": 3, "barrier_eV": {"PBEsol": 3.16, "RPBE": 3.09}, "end_over_start_eV": {"PBEsol": 2.57, "RPBE": 2.45}, "log10_of_the_hop's_rate_per_s": {"100 °C": {"r²SCAN": -32.1, "PBEsol": -29.8, "RPBE": -28.8, "spread": 3.3}, "400 °C": {"r²SCAN": -11.8, "PBEsol": -10.5, "RPBE": -10.0, "spread": 1.8}}, "in_r²SCAN": {"start's_distance_from_the_void_Å": 0.7, "at_the_start": {"neighbours": {"N": {"count": 5, "shortest_Å": 2.44, "mean_Å": 2.51}, "W": {"count": 14, "shortest_Å": 2.95, "mean_Å": 3.33}}, "charge_e": 0.64, "volume_Å³": 13.0, "moment_μB": 0.0}, "host_atoms_displaced_over_1_Å_at_the_start": {"N": 1, "W": 1}, "rise_in_the_cell's_pressure_on_insertion_GPa": 3.77, "estimated_change_at_a_relaxed_volume_eV": {"solution_energy": -0.21, "barrier": -0.1}, "at_the_top": {"neighbours": {"N": {"count": 5, "shortest_Å": 2.48, "mean_Å": 2.71}, "W": {"count": 14, "shortest_Å": 2.7, "mean_Å": 3.37}}, "charge_e": 0.62, "volume_Å³": 13.7, "moment_μB": 0.0, "atoms_near": "N 1.89 0.14 1.60; N 0.28 -0.50 -2.57; N 1.36 2.24 -0.27; N -2.42 0.25 1.15; W -0.60 2.61 -0.31; W 1.72 -1.88 1.16; W -1.36 -1.43 -2.12; W -1.33 -2.24 1.44; N -1.55 -2.67 -0.52; W 3.11 0.79 -0.17; W -0.91 1.48 -2.75; W -3.11 1.34 -0.49; W 2.00 2.22 1.79; W -1.96 2.09 2.03; N 0.05 -2.16 2.87"}, "moving_most_across_the_top": "the guest", "at_the_end": {"neighbours": {"N": {"count": 5, "shortest_Å": 2.48, "mean_Å": 2.61}, "W": {"count": 13, "shortest_Å": 2.83, "mean_Å": 3.27}}, "charge_e": 0.6, "volume_Å³": 12.9, "moment_μB": 0.0}, "jump_Å": 3.69, "neighbours_left_behind": 12, "other_atoms_that_moved_over_1_Å": ["W 1.7", "W 1.3"], "band": [[0.0, 0.0], [0.2, 0.22], [0.2, 0.73], [0.3, 0.93], [0.2, 0.19], [0.5, 1.67], [0.7, 1.82], [2.4, 2.93], [3.4, 3.21], [3.6, 3.2], [3.7, 2.75]], "other_bands'_tops_eV": ["4.43 (unfinished)"], "moved_with_spin": false, "rise_in_the_cell's_pressure_from_start_to_top_GPa": 0.84}}, {"cell": 3, "took_the_site_of_a_host_atom": "W", "solution_energy_eV": {"r²SCAN": 2.96, "PBEsol": 2.89, "RPBE": 3.5}, "barrier_eV": {"r²SCAN": 6.18, "PBEsol": 5.96, "RPBE": 5.92}, "top_over_the_element_eV": {"r²SCAN": 9.14, "PBEsol": 8.85, "RPBE": 9.42}, "end_over_start_eV": {"r²SCAN": 5.56, "PBEsol": 5.47, "RPBE": 5.35}, "log10_of_the_hop's_rate_per_s": {"100 °C": {"r²SCAN": -70.6, "PBEsol": -67.5, "RPBE": -67.1, "spread": 3.5}, "400 °C": {"r²SCAN": -33.1, "PBEsol": -31.4, "RPBE": -31.2, "spread": 1.9}}, "in_r²SCAN": {"start's_distance_from_the_void_Å": 1.3, "at_the_start": {"neighbours": {"N": {"count": 3, "shortest_Å": 2.4, "mean_Å": 2.59}, "W": {"count": 16, "shortest_Å": 2.73, "mean_Å": 3.39}}, "charge_e": 0.59, "volume_Å³": 13.8, "moment_μB": 0.0}, "host_atoms_displaced_over_1_Å_at_the_start": {"N": 3, "W": 3}, "rise_in_the_cell's_pressure_on_insertion_GPa": 3.67, "estimated_change_at_a_relaxed_volume_eV": {"solution_energy": -0.2, "barrier": -0.22}, "at_the_top": {"neighbours": {"W": {"count": 16, "shortest_Å": 2.39, "mean_Å": 3.33}}, "charge_e": 0.38, "volume_Å³": 13.3, "moment_μB": 0.0}, "moving_most_across_the_top": "the guest", "at_the_end": {"neighbours": {"W": {"count": 16, "shortest_Å": 2.41, "mean_Å": 3.31}}, "charge_e": 0.45, "volume_Å³": 13.3, "moment_μB": 0.0}, "jump_Å": 4.07, "neighbours_left_behind": 14, "other_atoms_that_moved_over_1_Å": ["W 1.5", "W 1.0"], "band": [[0.0, 0.0], [0.5, 0.4], [0.9, 1.26], [1.4, 2.18], [1.8, 3.5], [2.4, 5.12], [2.8, 5.81], [3.2, 6.15], [3.5, 6.0], [3.9, 5.91], [4.1, 5.68]], "moved_with_spin": false, "rise_in_the_cell's_pressure_from_start_to_top_GPa": 1.66}}], "run_times": ["a search for paths on the learned potential PET-MAD-S 1.6 (101 atoms): 5,523 s on 16 vCPUs (Intel Xeon).", "r²SCAN relaxations and elastic bands in our DFT code, for a guest in a void, 9 runs (101 atoms): 26 to 191 s each on one H100.", "searches for saddles and their ends with a learned potential, and not DFT, 6 runs (101 atoms): 4 to 55 s each on one shared H100.", "searches for lower electronic states, and single points in r²SCAN, PBEsol and RPBE, in our DFT code, 6 runs (101 atoms): 84 to 114 s each on one H100.", "a search for paths on the learned potential PET-MAD-S 1.6 (101 atoms): 1,868 s on 4 vCPUs (AMD EPYC).", "r²SCAN relaxation of an element's crystal in our DFT code (1 atoms): 8 s on 8 vCPUs (AMD EPYC).", "PBEsol relaxation of an element's crystal in our DFT code (1 atoms): 7 s on 8 vCPUs (AMD EPYC).", "RPBE relaxation of an element's crystal in our DFT code (1 atoms): 8 s on 8 vCPUs (AMD EPYC).", "searches for lower electronic states, and single points in r²SCAN, PBEsol and RPBE, in our DFT code, 3 runs (100 atoms): 28 to 32 s each on one H200."]}